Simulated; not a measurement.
{"material": "Pt₇Cu on InP(110)", "family": "metallic compounds on III–V and II–VI semiconductors", "design": {"semiconductor": "InP", "face": "(110)", "contact": "Pt7Cu"}, "name": "Pt₇Cu on InP(110)", "semiconductor": "InP", "semiconductor_face": "(110)", "contact": "Pt7Cu", "contact_structure": "relaxed from COD 9017665", "contact_space_group": "Fm-3m", "spin": "none, so any magnetic order is left out", "terminating_element": null, "segregated_element": null, "method": "Periodic cells of alternating semiconductor and contact, each with two interfaces and its own orientation of the contact, which takes the strain. The learned potential PET-MAD chose each cell's endings and arrangement. Our DFT code then relaxed all but the semiconductor's middle in r²SCAN (PAW, 480 eV). A barrier joins r²SCAN's Fermi level to the bulk's HSE06 band edges through the electrostatic potential in that middle, with spin–orbit coupling in the valence edge. It and the interface energy are means of the cell's two interfaces. The interface energy is against the bulk semiconductor and the strained contact, whose strain energy is the learned potential's, at the chemical potentials given, which are in the middle of any range that is left free, and against the pure element for any added atoms. That with no reservoir has each cell at the potentials that favour it least, of those that the two crystals allow. A relaxation has settled once its forces are under 0.12 eV/Å and the next step promises under 0.03 eV, or once they are under 0.35 eV/Å and two steps have gained under 0.03 eV.", "check_against_measurements": {"summary": "This method failed its comparison with measurements on such contacts. Against 47 published barriers of cleanly laid contacts on III–V crystals, nearly all pure metals and two on an antimony-covered face, it was 0.30 eV off (root mean square), and 0.19 eV too low on average. The difference between two contacts on one crystal was 0.22 eV off, which is worse than the 0.17 eV of predicting none, though the difference between two semiconductors under one metal did beat that. These compounds, the ordered alloys and interface energies are unchecked. So these values are this method's, and aren't known to be a real contact's.", "properties": {}}, "notes": ["every interface is clean and at 0 K; the search lets the outer 3 to 4 Å of each crystal mix, which for a reactive metal can take up most or all of the contact, as that may be only 11 Å thick", "the search is short and can miss the lowest arrangement, and the barriers have no image lowering or band bending", "the k-mesh is shifted to leave out the zone's centre, so states at a band's very edge aren't sampled; a negative barrier means that the Fermi level lies in the band, and its size is rough", "VASP supplied the band edges' small steps from the k-mesh to the true extrema, and the spin–orbit shift"], "caution": "Some of these results are doubtful; see the notes after them.", "electron_barrier_eV": 0.21, "hole_barrier_eV": 1.13, "hse06_band_gap_eV": 1.34, "interface_energy_J_per_m2": -0.31, "interface_energy_with_no_reservoir_J_per_m2": -0.23, "values_are": "means over the cells", "cells_without_a_result": 0, "barrier_standard_error_eV": 0.12, "barrier_standard_error_is": "from these cells' scatter", "chemical_potentials_against_the_elements_eV": {"In": -0.38, "P": -0.38, "Pt": -0.05, "Cu": -0.36}, "cells": [{"contact_face": "(100)", "contact_strains_percent": [6.9, 0.8], "area_angstrom2": 98.6, "formula": "Cu9In57P57Pt77", "electron_barrier_eV": 0.28, "hole_barrier_eV": 1.05, "interface_energy_J_per_m2": -0.26, "rough_electron_barriers_at_the_semiconductors_upper_and_lower_faces_from_the_field_in_its_middle_eV": [0.23, 0.34], "k_mesh": [4, 2, 1], "largest_force_eV_per_angstrom": 0.078, "relaxation_settled": true, "thickest_mixed_layer_angstrom": 5.1, "contact_atoms": 86, "contact_atoms_over_3.6_angstrom_from_the_semiconductors": 35, "structure_from_the_learned_potential": {"lattice_angstrom": [[-8.349, 0.0, 0.0], [-4.174, -11.807, 0.0], [0.341, 1.251, 42.271]], "species": ["Pt", "Pt", "Pt", "Cu", "Pt", "Pt", "Pt", "Pt", "Cu", "Cu", "Pt", "Pt", "Pt", "P", "Pt", "Pt", "Pt", "Pt", "Pt", "Pt", "Pt", "Pt", "P", "Pt", "Pt", "P", "P", "In", "In", "In", "Pt", "In", "Pt", "Pt", "P", "In", "In", "In", "In", "P", "P", "P", "P", "P", "In", "In", "In", "P", "P", "In", "P", "In", "P", "In", "In", "In", "P", "P", "In", "In", "In", "In", "P", "P", "P", "P", "In", "In", "In", "In", "P", "P", "P", "P", "In", "In", "In", "In", "P", "P", "P", "P", "In", "In", "In", "In", "P", "P", "P", "P", "In", "In", "In", "In", "P", "P", "P", "P", "In", "In", "In", "In", "P", "P", "P", "P", "In", "In", "In", "P", "P", "P", "P", "In", "P", "P", "In", "P", "In", "In", "In", "P", "In", "In", "In", "P", "P", "P", "P", "In", "P", "Pt", "Pt", "Pt", "Pt", "Pt", "In", "In", "In", "P", "Pt", "In", "P", "Pt", "Pt", "Pt", "P", "Pt", "Pt", "Cu", "In", "Pt", "Pt", "Pt", "Pt", "Pt", "Pt", "Pt", "Pt", "Pt", "Pt", "Cu", "Cu", "P", "Pt", "Pt", "Pt", "Pt", "Pt", "Pt", "Pt", "Pt", "Pt", "Pt", "Pt", "Pt", "Cu", "Cu", "Cu", "Pt", "Pt", "Pt", "Pt", "Pt", "Pt", "Pt", "Pt", "Pt", "Pt", "Pt", "Pt", "Pt", "Pt", "Pt", "Pt", "Pt", "Pt", "Pt", "Pt", "Pt"], "cartesian_positions_angstrom": [[-2.574, -7.174, -17.513], [-2.287, -3.039, -17.451], [-10.65, -11.147, -17.387], [-8.44, -4.989, -17.473], [-8.55, -1.228, -17.382], [-6.479, -11.085, -17.335], [-6.429, -3.221, -17.356], [-6.429, -7.076, -17.317], [-4.374, -1.216, -17.369], [-4.438, -9.108, -17.32], [-4.477, -5.166, -17.314], [-8.512, -8.942, -17.197], [-2.16, -5.093, -15.836], [-9.54, -7.369, -15.759], [-10.682, -9.331, -15.503], [-6.348, -9.242, -15.39], [-8.49, -11.151, -15.395], [-4.356, -11.07, -15.363], [-4.239, -3.126, -15.428], [-8.455, -3.137, -15.38], [-6.384, -1.258, -15.337], [-2.194, -1.212, -15.107], [-6.149, -6.988, -15.079], [-8.063, -5.795, -14.981], [-4.288, -5.967, -14.447], [-8.367, -1.161, -14.13], [-4.389, -1.216, -14.075], [-6.277, -3.965, -13.956], [-2.161, -3.601, -13.649], [-4.11, -8.698, -13.61], [-10.219, -7.035, -13.521], [-9.217, -9.611, -13.262], [-6.493, -11.02, -13.147], [-7.344, -7.743, -13.142], [-6.028, -9.176, -11.922], [-0.2, -0.126, -11.677], [-4.116, -5.968, -11.654], [-4.1, -0.365, -11.515], [-8.429, -6.024, -11.467], [-6.289, -4.522, -11.467], [-10.436, -10.674, -11.324], [-2.07, -4.412, -11.311], [-8.37, -1.438, -9.455], [-4.082, -7.349, -9.447], [-6.297, -2.975, -9.454], [-10.428, -8.949, -9.41], [-6.217, -8.734, -9.371], [-8.391, -7.41, -9.32], [-4.155, -1.567, -9.315], [-2.044, -2.946, -9.261], [-6.248, -10.323, -7.354], [-4.171, -5.911, -7.329], [-6.266, -4.42, -7.326], [0.003, -0.003, -7.316], [-8.35, -11.784, -7.296], [-8.342, -5.914, -7.282], [-10.444, -10.349, -7.279], [-2.073, -4.459, -7.245], [-6.262, -2.952, -5.218], [-2.087, -2.952, -5.218], [-6.262, -8.855, -5.218], [-10.436, -8.855, -5.218], [-8.349, -7.38, -5.218], [-4.174, -7.38, -5.218], [-4.174, -1.476, -5.218], [-8.349, -1.476, -5.218], [-4.174, 0.0, -3.131], [0.0, 0.0, -3.131], [-4.174, -5.904, -3.131], [-8.349, -5.904, -3.131], [-6.262, -4.428, -3.131], [-2.087, -4.428, -3.131], [-6.262, -10.331, -3.131], [-10.436, -10.331, -3.131], [-6.262, -8.855, -1.044], [-10.436, -8.855, -1.044], [-2.087, -2.952, -1.044], [-6.262, -2.952, -1.044], [-4.174, -1.476, -1.044], [-8.349, -1.476, -1.044], [-4.174, -7.38, -1.044], [-8.349, -7.38, -1.044], [-4.174, -5.904, 1.044], [-8.349, -5.904, 1.044], [0.0, 0.0, 1.044], [-4.174, 0.0, 1.044], [-6.262, -10.331, 1.044], [-10.436, -10.331, 1.044], [-2.087, -4.428, 1.044], [-6.262, -4.428, 1.044], [-2.087, -2.952, 3.131], [-6.262, -2.952, 3.131], [-10.436, -8.855, 3.131], [-6.262, -8.855, 3.131], [-4.174, -7.38, 3.131], [-8.349, -7.38, 3.131], [-8.349, -1.476, 3.131], [-4.174, -1.476, 3.131], [0.0, 0.0, 5.218], [-4.174, 0.0, 5.218], [-8.349, -5.904, 5.218], [-4.174, -5.904, 5.218], [-2.087, -4.428, 5.218], [-6.262, -4.428, 5.218], [-10.436, -10.331, 5.218], [-6.262, -10.331, 5.218], [-6.265, -8.841, 7.271], [-6.253, -2.945, 7.283], [-2.082, -2.931, 7.278], [-8.371, -7.416, 7.292], [-8.336, -1.461, 7.316], [-4.178, -7.39, 7.327], [-4.174, -1.452, 7.324], [-10.461, -8.888, 7.345], [-6.247, -4.479, 9.327], [-2.096, -4.446, 9.316], [-8.356, -5.912, 9.339], [-6.272, -10.298, 9.357], [-8.41, -11.746, 9.394], [-0.029, 0.003, 9.414], [-4.155, -5.974, 9.459], [-10.492, -10.279, 9.528], [-6.462, -2.906, 11.278], [-5.979, -8.844, 11.422], [-2.207, -3.046, 11.435], [-4.246, -1.436, 11.496], [-8.514, -1.428, 11.519], [-8.332, -7.278, 11.569], [-3.835, -6.974, 11.856], [-10.33, -9.072, 11.835], [-8.911, -5.74, 13.05], [-2.72, -5.1, 13.102], [-7.922, -8.992, 13.254], [-4.673, -3.098, 13.335], [-4.219, -8.975, 13.478], [-7.513, -3.993, 13.558], [-5.482, -5.731, 13.554], [-8.315, -11.685, 13.553], [-12.383, -11.728, 13.624], [-6.138, -9.767, 14.694], [-9.357, -7.226, 14.84], [-2.307, -2.942, 14.765], [-6.086, -2.307, 14.995], [-6.462, -7.546, 15.265], [-2.025, -0.179, 15.296], [-6.151, -0.052, 15.329], [-11.217, -8.573, 15.379], [-8.307, -2.142, 15.585], [-3.743, -6.48, 15.564], [-8.669, -9.781, 15.561], [-7.951, -5.17, 15.91], [-4.536, -3.861, 15.994], [-6.3, -9.811, 17.1], [-8.315, -11.772, 17.229], [-10.603, -9.793, 17.192], [-10.185, -5.77, 17.317], [-5.886, -5.956, 17.329], [-6.189, -1.949, 17.373], [-2.08, -1.906, 17.375], [-4.192, -11.74, 17.331], [-8.344, -7.878, 17.366], [-4.255, -8.079, 17.461], [-8.407, -3.598, 17.787], [-4.114, -3.974, 18.186], [-10.37, -11.723, 19.216], [-6.237, -7.904, 19.205], [-2.072, -3.903, 19.321], [-8.283, -1.731, 19.422], [-8.344, -9.792, 19.266], [-4.024, -5.963, 19.313], [-4.139, -1.925, 19.245], [-4.161, -9.868, 19.266], [-8.24, -5.874, 19.24], [-6.2, -3.959, 19.254], [-6.27, -11.686, 19.239], [-10.369, -7.871, 19.247], [-12.46, -11.686, 21.2], [-8.306, -7.84, 21.125], [-4.114, -3.898, 21.183], [-8.281, -3.871, 21.131], [-8.294, -11.739, 21.143], [-4.13, -7.917, 21.137], [-6.162, -1.952, 21.16], [-6.238, -9.754, 21.157], [-10.334, -5.917, 21.184], [-2.041, -1.89, 21.167], [-10.38, -9.822, 21.166], [-6.251, -5.935, 21.135], [-6.213, -11.699, 22.998], [-10.354, -7.895, 23.024], [-6.158, -3.931, 23.03], [-4.079, -1.938, 23.016], [-4.096, -9.814, 23.064], [-8.274, -5.849, 23.004], [-8.238, -1.886, 22.97], [-8.254, -9.726, 23.09], [-4.159, -5.9, 22.934], [-2.01, -3.881, 23.006], [-10.3, -11.784, 23.013], [-6.216, -7.831, 23.067]]}, "structure_relaxed_in_r2scan": {"lattice_angstrom": [[-8.349, 0.0, 0.0], [-4.174, -11.807, 0.0], [0.337, 1.244, 42.244]], "species": ["Pt", "Pt", "Pt", "Cu", "Pt", "Pt", "Pt", "Pt", "Cu", "Cu", "Pt", "Pt", "Pt", "P", "Pt", "Pt", "Pt", "Pt", "Pt", "Pt", "Pt", "Pt", "P", "Pt", "Pt", "P", "P", "In", "In", "In", "Pt", "In", "Pt", "Pt", "P", "In", "In", "In", "In", "P", "P", "P", "P", "P", "In", "In", "In", "P", "P", "In", "P", "In", "P", "In", "In", "In", "P", "P", "In", "In", "In", "In", "P", "P", "P", "P", "In", "In", "In", "In", "P", "P", "P", "P", "In", "In", "In", "In", "P", "P", "P", "P", "In", "In", "In", "In", "P", "P", "P", "P", "In", "In", "In", "In", "P", "P", "P", "P", "In", "In", "In", "In", "P", "P", "P", "P", "In", "In", "In", "P", "P", "P", "P", "In", "P", "P", "In", "P", "In", "In", "In", "P", "In", "In", "In", "P", "P", "P", "P", "In", "P", "Pt", "Pt", "Pt", "Pt", "Pt", "In", "In", "In", "P", "Pt", "In", "P", "Pt", "Pt", "Pt", "P", "Pt", "Pt", "Cu", "In", "Pt", "Pt", "Pt", "Pt", "Pt", "Pt", "Pt", "Pt", "Pt", "Pt", "Cu", "Cu", "P", "Pt", "Pt", "Pt", "Pt", "Pt", "Pt", "Pt", "Pt", "Pt", "Pt", "Pt", "Pt", "Cu", "Cu", "Cu", "Pt", "Pt", "Pt", "Pt", "Pt", "Pt", "Pt", "Pt", "Pt", "Pt", "Pt", "Pt", "Pt", "Pt", "Pt", "Pt", "Pt", "Pt", "Pt", "Pt", "Pt"], "cartesian_positions_angstrom": [[-2.584, -7.144, -17.479], [-2.321, -3.062, -17.464], [-10.651, -11.152, -17.418], [-8.47, -5.0, -17.492], [-8.583, -1.232, -17.357], [-6.455, -11.104, -17.335], [-6.447, -3.187, -17.37], [-6.438, -7.054, -17.299], [-4.378, -1.199, -17.414], [-4.434, -9.123, -17.369], [-4.507, -5.141, -17.283], [-8.478, -8.933, -17.162], [-2.138, -5.064, -15.814], [-9.546, -7.387, -15.773], [-10.689, -9.343, -15.54], [-6.324, -9.241, -15.401], [-8.471, -11.125, -15.398], [-4.334, -11.086, -15.383], [-4.229, -3.115, -15.439], [-8.412, -3.145, -15.394], [-6.36, -1.231, -15.363], [-2.176, -1.198, -15.106], [-6.146, -6.999, -15.07], [-8.078, -5.827, -14.977], [-4.299, -5.919, -14.48], [-8.338, -1.171, -14.137], [-4.368, -1.209, -14.104], [-6.277, -3.978, -13.966], [-2.114, -3.569, -13.652], [-4.152, -8.69, -13.636], [-10.27, -7.061, -13.555], [-9.315, -9.623, -13.252], [-6.433, -11.064, -13.123], [-7.423, -7.776, -13.161], [-6.094, -9.179, -11.935], [-0.162, -0.17, -11.682], [-4.134, -5.963, -11.698], [-4.085, -0.4, -11.544], [-8.45, -6.009, -11.494], [-6.297, -4.51, -11.462], [-10.413, -10.732, -11.283], [-2.098, -4.393, -11.319], [-8.361, -1.447, -9.437], [-4.09, -7.346, -9.471], [-6.286, -2.971, -9.443], [-10.431, -8.942, -9.412], [-6.227, -8.723, -9.384], [-8.4, -7.399, -9.328], [-4.142, -1.565, -9.315], [-2.036, -2.952, -9.245], [-6.253, -10.311, -7.358], [-4.166, -5.919, -7.343], [-6.259, -4.429, -7.321], [-0.001, 0.004, -7.317], [-8.349, -11.781, -7.303], [-8.336, -5.914, -7.286], [-10.446, -10.342, -7.278], [-2.072, -4.468, -7.236], [-6.262, -2.952, -5.218], [-2.087, -2.952, -5.218], [-6.262, -8.855, -5.218], [-10.436, -8.855, -5.218], [-8.349, -7.38, -5.218], [-4.174, -7.38, -5.218], [-4.174, -1.476, -5.218], [-8.349, -1.476, -5.218], [-4.174, 0.0, -3.131], [0.0, 0.0, -3.131], [-4.174, -5.904, -3.131], [-8.349, -5.904, -3.131], [-6.262, -4.428, -3.131], [-2.087, -4.428, -3.131], [-6.262, -10.331, -3.131], [-10.436, -10.331, -3.131], [-6.262, -8.855, -1.044], [-10.436, -8.855, -1.044], [-2.087, -2.952, -1.044], [-6.262, -2.952, -1.044], [-4.174, -1.476, -1.044], [-8.349, -1.476, -1.044], [-4.174, -7.38, -1.044], [-8.349, -7.38, -1.044], [-4.174, -5.904, 1.044], [-8.349, -5.904, 1.044], [0.0, 0.0, 1.044], [-4.174, 0.0, 1.044], [-6.262, -10.331, 1.044], [-10.436, -10.331, 1.044], [-2.087, -4.428, 1.044], [-6.262, -4.428, 1.044], [-2.087, -2.952, 3.131], [-6.262, -2.952, 3.131], [-10.436, -8.855, 3.131], [-6.262, -8.855, 3.131], [-4.174, -7.38, 3.131], [-8.349, -7.38, 3.131], [-8.349, -1.476, 3.131], [-4.174, -1.476, 3.131], [0.0, 0.0, 5.218], [-4.174, 0.0, 5.218], [-8.349, -5.904, 5.218], [-4.174, -5.904, 5.218], [-2.087, -4.428, 5.218], [-6.262, -4.428, 5.218], [-10.436, -10.331, 5.218], [-6.262, -10.331, 5.218], [-6.265, -8.836, 7.272], [-6.255, -2.951, 7.298], [-2.083, -2.922, 7.278], [-8.376, -7.416, 7.28], [-8.336, -1.46, 7.312], [-4.18, -7.38, 7.328], [-4.181, -1.45, 7.325], [-10.467, -8.889, 7.351], [-6.262, -4.479, 9.347], [-2.095, -4.438, 9.31], [-8.375, -5.922, 9.331], [-6.288, -10.302, 9.351], [-8.432, -11.746, 9.398], [-0.032, 0.013, 9.408], [-4.153, -5.962, 9.466], [-10.5, -10.26, 9.54], [-6.491, -2.916, 11.322], [-5.978, -8.894, 11.436], [-2.186, -3.04, 11.442], [-4.245, -1.46, 11.493], [-8.521, -1.396, 11.517], [-8.34, -7.272, 11.566], [-3.835, -6.955, 11.854], [-10.342, -9.08, 11.896], [-8.926, -5.767, 13.058], [-2.731, -5.091, 13.087], [-7.91, -9.006, 13.261], [-4.681, -3.09, 13.364], [-4.252, -8.958, 13.493], [-7.527, -4.032, 13.597], [-5.493, -5.75, 13.579], [-8.276, -11.702, 13.542], [-12.344, -11.716, 13.654], [-6.176, -9.776, 14.705], [-9.335, -7.254, 14.84], [-2.317, -2.944, 14.79], [-6.12, -2.325, 15.004], [-6.354, -7.567, 15.352], [-1.992, -0.157, 15.318], [-6.095, -0.09, 15.336], [-11.203, -8.535, 15.371], [-8.315, -2.192, 15.641], [-3.691, -6.436, 15.562], [-8.608, -9.806, 15.602], [-7.947, -5.234, 15.951], [-4.558, -3.839, 16.012], [-6.298, -9.813, 17.14], [-8.318, -11.772, 17.263], [-10.619, -9.8, 17.144], [-10.181, -5.787, 17.367], [-5.834, -5.905, 17.377], [-6.197, -1.947, 17.395], [-2.069, -1.874, 17.394], [-4.184, -11.744, 17.347], [-8.333, -7.892, 17.357], [-4.242, -8.051, 17.452], [-8.414, -3.637, 17.792], [-4.164, -3.976, 18.229], [-10.389, -11.684, 19.216], [-6.208, -7.9, 19.207], [-2.099, -3.891, 19.313], [-8.292, -1.739, 19.4], [-8.33, -9.779, 19.272], [-3.99, -5.96, 19.346], [-4.133, -1.911, 19.237], [-4.158, -9.853, 19.266], [-8.228, -5.899, 19.258], [-6.227, -3.946, 19.282], [-6.263, -11.672, 19.26], [-10.364, -7.882, 19.246], [-12.466, -11.681, 21.19], [-8.276, -7.848, 21.141], [-4.131, -3.891, 21.188], [-8.298, -3.866, 21.125], [-8.298, -11.739, 21.137], [-4.119, -7.902, 21.135], [-6.194, -1.927, 21.132], [-6.218, -9.752, 21.165], [-10.285, -5.911, 21.166], [-2.037, -1.893, 21.149], [-10.374, -9.803, 21.157], [-6.236, -5.936, 21.119], [-6.216, -11.72, 22.972], [-10.351, -7.874, 23.013], [-6.171, -3.921, 23.001], [-4.106, -1.946, 22.979], [-4.096, -9.827, 23.027], [-8.254, -5.85, 23.012], [-8.259, -1.884, 22.957], [-8.245, -9.726, 23.066], [-4.145, -5.881, 22.918], [-2.035, -3.9, 22.993], [-10.325, -11.784, 22.964], [-6.181, -7.824, 23.07]]}}, {"contact_face": "(100)", "contact_strains_percent": [6.9, 0.8], "area_angstrom2": 98.6, "formula": "Cu9In52P52Pt78", "electron_barrier_eV": -0.02, "hole_barrier_eV": 1.36, "interface_energy_J_per_m2": 0.08, "k_mesh": [4, 2, 1], "largest_force_eV_per_angstrom": 0.079, "relaxation_settled": true, "thickest_mixed_layer_angstrom": 0.9, "contact_atoms": 87, "contact_atoms_over_3.6_angstrom_from_the_semiconductors": 52, "structure_from_the_learned_potential": {"lattice_angstrom": [[0.0, 5.904, 0.0], [-16.698, 0.0, 0.0], [-8.396, -0.165, 40.045]], "species": ["Pt", "Pt", "Pt", "Pt", "Pt", "Cu", "Pt", "Pt", "Pt", "Pt", "Cu", "Cu", "Pt", "Pt", "Pt", "Pt", "Pt", "Pt", "Pt", "Pt", "Pt", "Pt", "Pt", "Pt", "P", "P", "P", "P", "In", "In", "In", "In", "Pt", "Pt", "In", "In", "In", "In", "P", "P", "P", "P", "P", "P", "In", "In", "P", "P", "In", "In", "In", "In", "P", "P", "In", "In", "P", "P", "In", "In", "In", "In", "P", "P", "P", "P", "In", "In", "In", "In", "P", "P", "P", "P", "In", "In", "In", "In", "P", "P", "P", "P", "In", "In", "In", "In", "P", "P", "P", "P", "In", "In", "In", "In", "P", "P", "P", "P", "In", "In", "In", "In", "P", "P", "P", "P", "In", "In", "P", "In", "In", "P", "P", "P", "P", "P", "P", "P", "In", "In", "In", "In", "Pt", "In", "In", "In", "In", "P", "P", "P", "P", "Pt", "Pt", "Pt", "Pt", "Pt", "Pt", "Pt", "Pt", "Pt", "Pt", "Pt", "Pt", "Cu", "Pt", "Cu", "Pt", "Pt", "Cu", "Pt", "Pt", "Pt", "Pt", "Pt", "Pt", "Pt", "Pt", "Pt", "Pt", "Pt", "Pt", "Pt", "Pt", "Pt", "Pt", "Pt", "Pt", "Pt", "Pt", "Pt", "Cu", "Pt", "Pt", "Pt", "Cu", "Pt", "Pt", "Pt", "Cu", "Pt", "Pt", "Pt", "Pt", "Pt", "Pt", "Pt", "Pt", "Pt", "Pt", "Pt", "Pt"], "cartesian_positions_angstrom": [[-3.828, 5.659, -17.433], [-9.35, 5.658, -17.386], [-14.969, 2.711, -17.386], [-3.827, 2.719, -17.374], [-6.626, 2.699, -17.377], [-12.183, 5.66, -17.403], [-15.007, 5.694, -17.364], [-12.177, 2.725, -17.362], [-9.39, 2.712, -17.347], [-1.034, 2.722, -17.326], [-1.031, 5.664, -17.376], [-6.626, 5.698, -17.321], [-13.538, 4.198, -15.511], [-5.21, 4.187, -15.513], [-5.223, 1.308, -15.458], [-10.827, 1.17, -15.456], [-2.435, 1.174, -15.456], [-13.565, 1.319, -15.442], [-16.324, 4.16, -15.378], [-2.446, 4.226, -15.374], [-7.982, 4.149, -15.386], [-10.809, 4.215, -15.36], [-7.985, 1.302, -15.31], [-16.318, 1.314, -15.305], [-3.993, 5.675, -14.22], [-12.343, 5.679, -14.202], [-0.88, 5.648, -14.199], [-9.229, 5.629, -14.188], [-9.748, 2.661, -13.53], [-1.397, 2.682, -13.528], [-14.717, 2.92, -13.482], [-6.374, 2.9, -13.492], [-14.788, 5.638, -13.356], [-6.443, 5.632, -13.367], [-4.088, 0.055, -11.58], [-12.437, 0.058, -11.56], [-0.063, 5.75, -11.509], [-8.405, 5.738, -11.508], [-14.609, 1.424, -11.477], [-6.263, 1.42, -11.48], [-1.98, 1.55, -11.353], [-10.325, 1.537, -11.346], [-4.159, 4.444, -9.491], [-12.508, 4.438, -9.483], [-6.247, 2.94, -9.376], [-14.602, 2.944, -9.372], [0.012, 4.405, -9.367], [-8.334, 4.398, -9.363], [-2.083, 2.984, -9.293], [-10.429, 2.979, -9.292], [-4.178, 5.871, -7.326], [-12.527, 5.872, -7.324], [-6.239, 1.467, -7.306], [-14.589, 1.466, -7.306], [0.012, 5.916, -7.288], [-8.334, 5.915, -7.289], [-2.097, 1.45, -7.284], [-10.445, 1.447, -7.282], [-10.436, 2.952, -5.218], [-6.262, 2.952, -5.218], [-2.087, 2.952, -5.218], [-14.611, 2.952, -5.218], [-12.524, 4.428, -5.218], [-8.349, 4.428, -5.218], [-4.174, 4.428, -5.218], [0.0, 4.428, -5.218], [-8.349, 0.0, -3.131], [-4.174, 0.0, -3.131], [0.0, 0.0, -3.131], [-12.524, 0.0, -3.131], [-10.436, 1.476, -3.131], [-6.262, 1.476, -3.131], [-2.087, 1.476, -3.131], [-14.611, 1.476, -3.131], [-6.262, 2.952, -1.044], [-2.087, 2.952, -1.044], [-14.611, 2.952, -1.044], [-10.436, 2.952, -1.044], [-8.349, 4.428, -1.044], [-4.174, 4.428, -1.044], [0.0, 4.428, -1.044], [-12.524, 4.428, -1.044], [-4.174, 0.0, 1.044], [0.0, 0.0, 1.044], [-12.524, 0.0, 1.044], [-8.349, 0.0, 1.044], [-6.262, 1.476, 1.044], [-2.087, 1.476, 1.044], [-14.611, 1.476, 1.044], [-10.436, 1.476, 1.044], [-2.087, 2.952, 3.131], [-14.611, 2.952, 3.131], [-10.436, 2.952, 3.131], [-6.262, 2.952, 3.131], [-4.174, 4.428, 3.131], [0.0, 4.428, 3.131], [-12.524, 4.428, 3.131], [-8.349, 4.428, 3.131], [0.0, 0.0, 5.218], [-12.524, 0.0, 5.218], [-8.349, 0.0, 5.218], [-4.174, 0.0, 5.218], [-2.087, 1.476, 5.218], [-14.611, 1.476, 5.218], [-10.436, 1.476, 5.218], [-6.262, 1.476, 5.218], [-2.093, 3.018, 7.217], [-10.471, 3.003, 7.224], [-8.352, 4.376, 7.274], [-14.587, 2.96, 7.286], [-6.256, 2.931, 7.293], [-16.681, 4.416, 7.321], [-4.181, 4.45, 7.368], [-12.53, 4.486, 7.411], [-10.35, 1.509, 9.244], [-2.076, 1.558, 9.261], [-14.664, 1.403, 9.308], [-6.314, 1.367, 9.368], [-8.442, 5.686, 9.426], [-0.11, 5.84, 9.428], [-4.146, 5.906, 9.478], [-12.47, 0.073, 9.551], [-6.465, 5.542, 11.268], [-6.403, 2.814, 11.397], [-9.772, 2.544, 11.452], [-1.395, 2.535, 11.469], [-14.762, 2.502, 11.537], [-0.792, 5.471, 12.043], [-9.296, 5.511, 12.086], [-4.026, 5.56, 12.102], [-12.455, 5.494, 12.136], [-8.016, 1.164, 13.205], [-16.366, 3.908, 13.229], [-2.486, 4.112, 13.235], [-10.873, 4.072, 13.256], [-8.033, 4.024, 13.264], [-16.368, 1.064, 13.339], [-10.858, 1.0, 13.333], [-2.493, 1.022, 13.346], [-5.245, 1.192, 13.346], [-13.642, 3.989, 13.383], [-5.218, 4.073, 13.416], [-13.644, 1.038, 13.468], [-15.033, 5.453, 15.251], [-9.443, 2.563, 15.209], [-9.426, 5.505, 15.268], [-3.852, 2.583, 15.247], [-6.705, 5.546, 15.261], [-3.875, 5.519, 15.305], [-1.105, 2.556, 15.286], [-15.026, 2.547, 15.293], [-6.67, 2.568, 15.275], [-12.206, 2.546, 15.297], [-1.049, 5.466, 15.304], [-12.214, 5.456, 15.352], [-2.491, 4.022, 17.127], [-16.404, 1.068, 17.142], [-16.402, 4.012, 17.155], [-2.492, 1.08, 17.116], [-13.621, 4.004, 17.164], [-10.816, 1.089, 17.121], [-10.815, 3.996, 17.131], [-13.618, 1.068, 17.149], [-8.05, 4.033, 17.115], [-5.27, 1.085, 17.124], [-5.273, 4.038, 17.12], [-8.053, 1.092, 17.124], [-15.012, 5.498, 18.978], [-15.024, 2.539, 18.981], [-1.112, 5.498, 18.985], [-1.105, 2.543, 18.982], [-9.448, 5.505, 18.969], [-9.418, 2.556, 18.978], [-12.198, 5.494, 18.979], [-12.216, 2.54, 18.977], [-3.865, 5.504, 18.973], [-3.881, 2.551, 18.978], [-6.663, 5.507, 18.966], [-6.654, 2.559, 18.97], [-16.402, 1.074, 20.812], [-13.623, 4.015, 20.802], [-13.615, 1.074, 20.796], [-16.397, 4.018, 20.82], [-10.823, 1.096, 20.831], [-8.048, 4.032, 20.822], [-8.054, 1.078, 20.814], [-10.822, 4.002, 20.827], [-5.272, 1.066, 20.812], [-2.484, 4.013, 20.837], [-2.486, 1.082, 20.845], [-5.275, 4.034, 20.814]]}, "structure_relaxed_in_r2scan": {"lattice_angstrom": [[0.0, 5.904, 0.0], [-16.698, 0.0, 0.0], [-8.387, -0.179, 39.943]], "species": ["Pt", "Pt", "Pt", "Pt", "Pt", "Cu", "Pt", "Pt", "Pt", "Pt", "Cu", "Cu", "Pt", "Pt", "Pt", "Pt", "Pt", "Pt", "Pt", "Pt", "Pt", "Pt", "Pt", "Pt", "P", "P", "P", "P", "In", "In", "In", "In", "Pt", "Pt", "In", "In", "In", "In", "P", "P", "P", "P", "P", "P", "In", "In", "P", "P", "In", "In", "In", "In", "P", "P", "In", "In", "P", "P", "In", "In", "In", "In", "P", "P", "P", "P", "In", "In", "In", "In", "P", "P", "P", "P", "In", "In", "In", "In", "P", "P", "P", "P", "In", "In", "In", "In", "P", "P", "P", "P", "In", "In", "In", "In", "P", "P", "P", "P", "In", "In", "In", "In", "P", "P", "P", "P", "In", "In", "P", "In", "In", "P", "P", "P", "P", "P", "P", "P", "In", "In", "In", "In", "Pt", "In", "In", "In", "In", "P", "P", "P", "P", "Pt", "Pt", "Pt", "Pt", "Pt", "Pt", "Pt", "Pt", "Pt", "Pt", "Pt", "Pt", "Cu", "Pt", "Cu", "Pt", "Pt", "Cu", "Pt", "Pt", "Pt", "Pt", "Pt", "Pt", "Pt", "Pt", "Pt", "Pt", "Pt", "Pt", "Pt", "Pt", "Pt", "Pt", "Pt", "Pt", "Pt", "Pt", "Pt", "Cu", "Pt", "Pt", "Pt", "Cu", "Pt", "Pt", "Pt", "Cu", "Pt", "Pt", "Pt", "Pt", "Pt", "Pt", "Pt", "Pt", "Pt", "Pt", "Pt", "Pt"], "cartesian_positions_angstrom": [[-3.855, 5.672, -17.428], [-9.358, 5.679, -17.38], [-14.978, 2.731, -17.33], [-3.819, 2.735, -17.349], [-6.63, 2.72, -17.346], [-12.207, 5.682, -17.422], [-15.014, 5.69, -17.343], [-12.18, 2.746, -17.34], [-9.416, 2.74, -17.342], [-1.053, 2.747, -17.317], [-1.05, 5.68, -17.38], [-6.623, 5.694, -17.34], [-13.543, 4.191, -15.493], [-5.222, 4.192, -15.504], [-5.243, 1.297, -15.468], [-10.833, 1.195, -15.429], [-2.466, 1.2, -15.418], [-13.571, 1.315, -15.45], [-16.344, 4.179, -15.377], [-2.461, 4.251, -15.362], [-8.001, 4.162, -15.398], [-10.803, 4.244, -15.351], [-8.007, 1.311, -15.386], [-16.342, 1.315, -15.364], [-4.015, 5.683, -14.24], [-12.342, 5.686, -14.25], [-0.902, 5.68, -14.213], [-9.191, 5.662, -14.172], [-9.71, 2.694, -13.54], [-1.353, 2.713, -13.544], [-14.748, 2.871, -13.481], [-6.397, 2.844, -13.512], [-14.811, 5.584, -13.332], [-6.509, 5.576, -13.357], [-4.04, 0.046, -11.632], [-12.395, 0.028, -11.626], [-0.077, 5.737, -11.523], [-8.418, 5.742, -11.486], [-14.573, 1.366, -11.474], [-6.229, 1.372, -11.478], [-1.952, 1.571, -11.361], [-10.31, 1.554, -11.354], [-4.161, 4.446, -9.504], [-12.511, 4.437, -9.5], [-6.24, 2.926, -9.403], [-14.6, 2.929, -9.403], [0.018, 4.404, -9.357], [-8.328, 4.391, -9.342], [-2.08, 2.988, -9.295], [-10.432, 2.98, -9.293], [-4.181, 5.866, -7.348], [-12.532, 5.866, -7.349], [-6.237, 1.477, -7.3], [-14.588, 1.477, -7.302], [0.018, 5.921, -7.303], [-8.328, 5.921, -7.299], [-2.098, 1.45, -7.274], [-10.447, 1.446, -7.271], [-10.436, 2.952, -5.218], [-6.262, 2.952, -5.218], [-2.087, 2.952, -5.218], [-14.611, 2.952, -5.218], [-12.524, 4.428, -5.218], [-8.349, 4.428, -5.218], [-4.174, 4.428, -5.218], [0.0, 4.428, -5.218], [-8.349, 0.0, -3.131], [-4.174, 0.0, -3.131], [0.0, 0.0, -3.131], [-12.524, 0.0, -3.131], [-10.436, 1.476, -3.131], [-6.262, 1.476, -3.131], [-2.087, 1.476, -3.131], [-14.611, 1.476, -3.131], [-6.262, 2.952, -1.044], [-2.087, 2.952, -1.044], [-14.611, 2.952, -1.044], [-10.436, 2.952, -1.044], [-8.349, 4.428, -1.044], [-4.174, 4.428, -1.044], [0.0, 4.428, -1.044], [-12.524, 4.428, -1.044], [-4.174, 0.0, 1.044], [0.0, 0.0, 1.044], [-12.524, 0.0, 1.044], [-8.349, 0.0, 1.044], [-6.262, 1.476, 1.044], [-2.087, 1.476, 1.044], [-14.611, 1.476, 1.044], [-10.436, 1.476, 1.044], [-2.087, 2.952, 3.131], [-14.611, 2.952, 3.131], [-10.436, 2.952, 3.131], [-6.262, 2.952, 3.131], [-4.174, 4.428, 3.131], [0.0, 4.428, 3.131], [-12.524, 4.428, 3.131], [-8.349, 4.428, 3.131], [0.0, 0.0, 5.218], [-12.524, 0.0, 5.218], [-8.349, 0.0, 5.218], [-4.174, 0.0, 5.218], [-2.087, 1.476, 5.218], [-14.611, 1.476, 5.218], [-10.436, 1.476, 5.218], [-6.262, 1.476, 5.218], [-2.087, 3.016, 7.237], [-10.465, 3.004, 7.244], [-8.343, 4.379, 7.273], [-14.585, 2.96, 7.307], [-6.255, 2.912, 7.327], [-16.681, 4.425, 7.315], [-4.184, 4.446, 7.372], [-12.525, 4.492, 7.402], [-10.347, 1.521, 9.275], [-2.066, 1.558, 9.28], [-14.654, 1.391, 9.316], [-6.285, 1.308, 9.379], [-8.462, 5.676, 9.453], [-0.105, 5.839, 9.446], [-4.111, 5.863, 9.536], [-12.46, 0.068, 9.576], [-6.488, 5.478, 11.267], [-6.426, 2.753, 11.423], [-9.749, 2.565, 11.493], [-1.377, 2.55, 11.487], [-14.784, 2.51, 11.558], [-0.741, 5.465, 12.051], [-9.311, 5.526, 12.117], [-4.019, 5.55, 12.152], [-12.464, 5.49, 12.158], [-8.039, 1.155, 13.283], [-16.359, 3.932, 13.302], [-2.458, 4.135, 13.242], [-10.88, 4.095, 13.283], [-8.043, 4.035, 13.288], [-16.374, 1.08, 13.352], [-10.874, 1.018, 13.332], [-2.498, 1.036, 13.331], [-5.243, 1.17, 13.377], [-13.639, 3.996, 13.405], [-5.208, 4.06, 13.421], [-13.639, 1.048, 13.462], [-15.025, 5.47, 15.276], [-9.447, 2.578, 15.231], [-9.438, 5.51, 15.308], [-3.852, 2.59, 15.252], [-6.702, 5.531, 15.268], [-3.885, 5.523, 15.347], [-1.119, 2.557, 15.293], [-15.022, 2.535, 15.286], [-6.669, 2.576, 15.238], [-12.195, 2.55, 15.294], [-1.06, 5.492, 15.32], [-12.233, 5.471, 15.372], [-2.494, 4.028, 17.129], [-16.405, 1.078, 17.135], [-16.41, 4.022, 17.132], [-2.501, 1.099, 17.104], [-13.632, 4.007, 17.143], [-10.815, 1.102, 17.107], [-10.82, 4.001, 17.133], [-13.624, 1.076, 17.133], [-8.043, 4.033, 17.11], [-5.283, 1.097, 17.103], [-5.276, 4.038, 17.103], [-8.046, 1.098, 17.11], [-15.016, 5.504, 18.941], [-15.029, 2.556, 18.939], [-1.119, 5.517, 18.949], [-1.112, 2.551, 18.945], [-9.453, 5.511, 18.929], [-9.395, 2.556, 18.943], [-12.198, 5.513, 18.943], [-12.214, 2.545, 18.942], [-3.861, 5.521, 18.937], [-3.894, 2.56, 18.941], [-6.659, 5.511, 18.927], [-6.65, 2.563, 18.938], [-16.398, 1.081, 20.747], [-13.628, 4.013, 20.739], [-13.62, 1.086, 20.739], [-16.402, 4.029, 20.754], [-10.818, 1.101, 20.777], [-8.047, 4.033, 20.756], [-8.05, 1.081, 20.756], [-10.822, 4.011, 20.753], [-5.285, 1.078, 20.759], [-2.49, 4.024, 20.763], [-2.495, 1.098, 20.785], [-5.281, 4.035, 20.76]]}}, {"contact_face": "(110)", "contact_strains_percent": [6.9, 6.9], "area_angstrom2": 49.3, "formula": "Cu5In25P26Pt41", "electron_barrier_eV": 0.36, "hole_barrier_eV": 0.97, "interface_energy_J_per_m2": -0.76, "k_mesh": [4, 4, 1], "largest_force_eV_per_angstrom": 0.057, "relaxation_settled": true, "thickest_mixed_layer_angstrom": 6.0, "contact_atoms": 46, "contact_atoms_over_3.6_angstrom_from_the_semiconductors": 15, "structure_from_the_learned_potential": {"lattice_angstrom": [[0.0, 5.904, 0.0], [-8.349, 0.0, 0.0], [3.318, 3.047, 40.138]], "species": ["P", "Pt", "Pt", "Pt", "Pt", "P", "Pt", "In", "Pt", "Cu", "Pt", "P", "Pt", "Pt", "In", "Pt", "Pt", "In", "Pt", "P", "In", "P", "P", "In", "P", "In", "In", "P", "In", "In", "P", "P", "In", "In", "P", "P", "In", "In", "P", "P", "In", "In", "P", "P", "In", "In", "P", "P", "In", "In", "P", "P", "In", "In", "P", "P", "P", "In", "P", "In", "Pt", "In", "In", "Pt", "P", "Pt", "Pt", "Pt", "P", "Cu", "Pt", "Pt", "Pt", "Pt", "Pt", "Pt", "Pt", "Pt", "Cu", "Pt", "Pt", "Pt", "Pt", "Pt", "Pt", "Pt", "Cu", "Pt", "Pt", "Pt", "Pt", "Pt", "Pt", "Pt", "Cu", "Pt", "Pt"], "cartesian_positions_angstrom": [[-3.218, 3.23, -17.308], [-3.431, 0.957, -16.804], [-7.567, 1.38, -16.628], [-7.416, 4.145, -16.5], [-1.932, 4.418, -15.766], [-6.372, 5.773, -15.374], [-5.435, 2.07, -15.133], [-1.528, 1.227, -14.986], [-4.225, 5.443, -14.64], [-7.749, 2.745, -14.173], [-8.158, 5.279, -13.999], [-4.059, 3.292, -13.841], [-1.847, 3.314, -13.244], [-5.859, 4.247, -12.719], [-6.494, 1.016, -12.392], [-4.049, 2.303, -11.623], [-0.923, 5.61, -11.57], [-3.69, 5.509, -11.524], [-7.97, 3.126, -11.465], [-1.69, 1.819, -11.418], [-6.061, 2.788, -9.659], [-0.312, 4.526, -9.629], [-4.273, 4.518, -9.224], [-2.276, 2.988, -9.108], [-6.291, 1.548, -7.395], [-8.259, 5.822, -7.402], [-4.221, 0.093, -7.203], [-2.039, 1.375, -7.211], [-2.087, 2.952, -5.218], [-6.262, 2.952, -5.218], [-4.174, 4.428, -5.218], [0.0, 4.428, -5.218], [0.0, 0.0, -3.131], [-4.174, 0.0, -3.131], [-2.087, 1.476, -3.131], [-6.262, 1.476, -3.131], [-6.262, 2.952, -1.044], [-2.087, 2.952, -1.044], [0.0, 4.428, -1.044], [-4.174, 4.428, -1.044], [-4.174, 0.0, 1.044], [0.0, 0.0, 1.044], [-6.262, 1.476, 1.044], [-2.087, 1.476, 1.044], [-2.087, 2.952, 3.131], [-6.262, 2.952, 3.131], [-4.174, 4.428, 3.131], [0.0, 4.428, 3.131], [0.0, 0.0, 5.218], [-4.174, 0.0, 5.218], [-2.087, 1.476, 5.218], [-6.262, 1.476, 5.218], [-2.122, 3.009, 7.243], [-6.236, 2.967, 7.279], [-8.335, 4.414, 7.305], [-4.186, 4.481, 7.374], [-2.071, 1.436, 9.206], [-8.304, 0.046, 9.337], [-6.112, 1.562, 9.451], [-4.111, 5.787, 9.619], [-6.49, 5.885, 11.289], [-5.991, 3.212, 11.387], [-1.829, 2.763, 11.34], [-3.633, 4.644, 12.014], [-1.452, 5.703, 12.081], [-8.215, 4.214, 12.659], [0.013, 1.398, 12.858], [-4.652, 1.084, 12.946], [-4.166, 3.141, 13.799], [-6.54, 5.797, 14.205], [-6.426, 2.88, 14.236], [-2.224, 5.974, 14.21], [-1.94, 2.986, 14.219], [-4.332, 4.685, 15.449], [-8.37, 4.484, 15.501], [-0.072, 1.476, 15.653], [-4.179, 1.561, 15.636], [-6.347, 5.984, 16.893], [-2.108, 3.01, 16.872], [-2.139, 5.945, 16.904], [-6.371, 3.003, 16.928], [-4.274, 1.562, 18.252], [-0.103, 4.488, 18.14], [-4.265, 4.475, 18.137], [-0.08, 1.493, 18.332], [-2.144, 3.04, 19.485], [-6.276, 6.002, 19.494], [-6.366, 3.061, 19.54], [-2.216, 5.991, 19.545], [-0.035, 4.649, 20.739], [-4.153, 1.542, 20.895], [-0.111, 1.842, 21.068], [-4.179, 4.454, 20.782], [-6.109, 5.918, 22.092], [-2.294, 3.007, 22.157], [-2.092, 5.946, 22.249], [-6.143, 2.984, 22.181]]}, "structure_relaxed_in_r2scan": {"lattice_angstrom": [[0.0, 5.904, 0.0], [-8.349, 0.0, 0.0], [3.302, 2.998, 40.116]], "species": ["P", "Pt", "Pt", "Pt", "Pt", "P", "Pt", "In", "Pt", "Cu", "Pt", "P", "Pt", "Pt", "In", "Pt", "Pt", "In", "Pt", "P", "In", "P", "P", "In", "P", "In", "In", "P", "In", "In", "P", "P", "In", "In", "P", "P", "In", "In", "P", "P", "In", "In", "P", "P", "In", "In", "P", "P", "In", "In", "P", "P", "In", "In", "P", "P", "P", "In", "P", "In", "Pt", "In", "In", "Pt", "P", "Pt", "Pt", "Pt", "P", "Cu", "Pt", "Pt", "Pt", "Pt", "Pt", "Pt", "Pt", "Pt", "Cu", "Pt", "Pt", "Pt", "Pt", "Pt", "Pt", "Pt", "Cu", "Pt", "Pt", "Pt", "Pt", "Pt", "Pt", "Pt", "Cu", "Pt", "Pt"], "cartesian_positions_angstrom": [[-3.219, 3.294, -17.454], [-3.422, 1.026, -16.865], [-7.6, 1.438, -16.616], [-7.42, 4.163, -16.542], [-1.961, 4.361, -15.779], [-6.437, 5.817, -15.422], [-5.438, 2.13, -15.128], [-1.552, 1.141, -14.978], [-4.268, 5.482, -14.771], [-7.762, 2.714, -14.182], [-8.147, 5.221, -14.01], [-3.999, 3.361, -13.914], [-1.812, 3.254, -13.266], [-5.808, 4.266, -12.747], [-6.527, 1.008, -12.396], [-4.03, 2.288, -11.69], [-0.933, 5.643, -11.597], [-3.705, 5.509, -11.473], [-7.982, 3.151, -11.479], [-1.704, 1.829, -11.402], [-6.03, 2.772, -9.719], [-0.35, 4.529, -9.649], [-4.302, 4.533, -9.185], [-2.302, 3.003, -9.085], [-6.307, 1.57, -7.404], [-8.25, 5.81, -7.41], [-4.241, 0.123, -7.176], [-2.038, 1.369, -7.214], [-2.087, 2.952, -5.218], [-6.262, 2.952, -5.218], [-4.174, 4.428, -5.218], [0.0, 4.428, -5.218], [0.0, 0.0, -3.131], [-4.174, 0.0, -3.131], [-2.087, 1.476, -3.131], [-6.262, 1.476, -3.131], [-6.262, 2.952, -1.044], [-2.087, 2.952, -1.044], [0.0, 4.428, -1.044], [-4.174, 4.428, -1.044], [-4.174, 0.0, 1.044], [0.0, 0.0, 1.044], [-6.262, 1.476, 1.044], [-2.087, 1.476, 1.044], [-2.087, 2.952, 3.131], [-6.262, 2.952, 3.131], [-4.174, 4.428, 3.131], [0.0, 4.428, 3.131], [0.0, 0.0, 5.218], [-4.174, 0.0, 5.218], [-2.087, 1.476, 5.218], [-6.262, 1.476, 5.218], [-2.09, 2.99, 7.268], [-6.22, 2.96, 7.277], [-8.314, 4.421, 7.33], [-4.161, 4.463, 7.358], [-2.033, 1.39, 9.234], [-8.224, 0.038, 9.406], [-6.072, 1.528, 9.415], [-4.086, 5.739, 9.622], [-6.38, 5.753, 11.367], [-5.949, 3.058, 11.436], [-1.86, 2.685, 11.38], [-3.625, 4.616, 12.051], [-1.42, 5.598, 12.112], [-8.19, 4.113, 12.668], [0.05, 1.296, 12.819], [-4.588, 1.123, 13.009], [-4.181, 3.225, 13.944], [-6.522, 5.772, 14.196], [-6.431, 2.791, 14.254], [-2.22, 5.967, 14.206], [-1.916, 2.973, 14.179], [-4.37, 4.831, 15.484], [-8.352, 4.481, 15.49], [-0.102, 1.493, 15.621], [-4.143, 1.682, 15.695], [-6.452, 6.054, 16.88], [-2.119, 3.067, 16.848], [-2.166, 6.04, 16.89], [-6.434, 3.066, 16.922], [-4.439, 1.646, 18.278], [-0.252, 4.543, 18.125], [-4.342, 4.54, 18.135], [-0.16, 1.566, 18.297], [-2.237, 3.048, 19.468], [-6.331, 6.033, 19.447], [-6.425, 3.2, 19.537], [-2.294, 6.028, 19.508], [-0.03, 4.727, 20.699], [-4.152, 1.56, 20.881], [-0.12, 1.938, 21.011], [-4.183, 4.444, 20.775], [-6.112, 5.923, 22.01], [-2.326, 2.993, 22.143], [-2.109, 5.884, 22.206], [-6.141, 2.935, 22.194]]}}], "notes_on_the_results": {"notes": ["at electron barriers under 0.09 eV the Fermi level is inside r²SCAN's own conduction band, whose electrons may hold the barrier up", "in 2 of its 3 cells the two crystals have mixed, so the interface isn't abrupt: the barrier there is that of the mixed layer found, and not of the contact's own crystal and face, and the interface energy includes the heat of that reaction, as far as this thin cell and short search let it go", "the search could add or remove atoms at the chemical potentials given, as if from a reservoir, and the interface energy includes what that gained; had the two crystals been their only source, with pure elements left over, the same cells would give −0.23 J/m², or less if those elements reacted in turn"]}, "run_times": ["structure search with the learned potential PET-MAD, 3 runs (97 to 200 atoms): 480 to 1,204 s each on 16 vCPUs (AMD EPYC).", "r²SCAN relaxation in our DFT code (200 atoms): 122 s on 60 vCPUs (AMD EPYC).", "r²SCAN single point in our DFT code (200 atoms): 490 s on 60 vCPUs (AMD EPYC).", "r²SCAN relaxation in our DFT code, 2 runs (97 to 191 atoms): 162 to 397 s each on 16 vCPUs (Intel Xeon).", "r²SCAN single point in our DFT code (191 atoms): 156 s on 60 vCPUs (Intel Xeon).", "r²SCAN single point in our DFT code (97 atoms): 124 s on 16 vCPUs (AMD EPYC)."]}